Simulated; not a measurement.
{"formula": "CuPd2F6", "space_group": "P4_2/mnm", "property": "effective masses", "method": {"name": "r²SCAN without spin–orbit coupling or phonons, as the bare bands' conductivity masses, averaged over each edge's carriers at 300 K", "program": "The DFT code and BoltzTraP2 26.3.1", "known_error": "We have no test on magnets or on bands as narrow as its electrons' and holes', whose masses depend strongly on the functional, and whose real carriers often hop as small polarons."}, "notes": ["A carrier's mass is the harmonic mean over directions.", "The distance to the next band is the least at one k-point, among the states within 0.1 eV of the edge.", "The moments are held in their order, which a real crystal may have lost at 300 K. Another order, even of nearly the same energy, can halve or double a heavy mass.", "Values are capped at 50 mₑ. A heavier mass is only rough, and the interpolation's noise can make it far too light.", "The remaining notes are on the crystal's structure and ground state.", "r²SCAN can choose the wrong magnetic order, or give one to a crystal that really has none."], "caution": "Some of these results are doubtful; see the notes after them.", "values": {"electron_mass_mₑ": 3.5, "electron_masses_by_direction_mₑ": {"in the ab plane": 2.5, "along c": 21}, "electron_density_of_states_mass_mₑ": 3.6, "effective_density_of_conduction_states_at_300_K_per_cm3": 1.7e+20, "conduction_bottom_at": "M", "distance_to_the_next_conduction_band_of_its_spin_eV": 0.61, "hole_mass_mₑ": 3.7, "hole_masses_by_direction_mₑ": {"in the ab plane": 2.5, "along c": "over 50"}, "hole_density_of_states_mass_mₑ": 7.9, "effective_density_of_valence_states_at_300_K_per_cm3": 5.6e+20, "valence_top_at": "X", "distance_to_the_next_valence_band_of_its_spin_eV": 0.37}, "structure": {"cell": {"a": 4.846, "c": 9.968}, "sites": [["Cu", "2a", 0, 0, 0], ["Pd", "4e", 0, 0, 0.3355], ["F", "4f", 0.2801, 0.2801, 0], ["F", "8j", 0.3096, 0.3096, 0.3368]], "relaxed_in": "r²SCAN", "starting_structure": "a calculated one from the Alexandria database"}, "ground_state": {"method": "r²SCAN", "program": "dft", "energy_above_hull_meV_per_atom": 24, "magnetic_order": "antiferromagnetic"}, "notes_on_the_results": {"notes": ["Holes, whose edge lies at X: 2.49 mₑ in the ab plane and 62 along c, with a harmonic mean of 3.65. Their density-of-states mass, with all bands and valleys, is 7.94 mₑ. At the edge's own wavevector, the next band of its spin lies 0.66 eV lower. Among the states within 0.1 eV of the edge, that vertical distance falls to about 0.37 eV.", "The gap of these bands, 0.57 eV, is well under HSE06's, 3.11, but HSE06 can overstate the gaps of such compounds, so either may be the nearer.", "The remaining notes are on the crystal's structure and ground state.", "Without a U, the gap in r²SCAN of a compound with moments on an open d shell can be several times too narrow."]}, "run_times": {"this_property": ["r²SCAN single point with band energies, 5 runs (18 atoms, 192 k-points, spin-polarised): from 18 s (bands at 50 k-points) to 51 s (bands at 281 k-points) on 16 vCPUs (AMD EPYC), summing to 2.9 min.", "BoltzTraP2, band interpolation and Boltzmann transport (18 atoms, 6 bands, 421 irreducible k-points): 6 s on 4 vCPUs (AMD EPYC).", "Together these used 47 vCPU-minutes."]}}